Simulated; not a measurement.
{"material": "P4₁2₁2 TeO₂(110) on Fm-3m CoSi₂(111), which rearranged", "what": "A dielectric film's permittivity, and the inverse capacitance of its ideal interface, calculated in r²SCAN+rVV10", "check_against_measurements": "The interface capacitance from this method failed its check against measurements, so it is only an ideal, abrupt interface's and shouldn't be taken for a real device's. On six measured capacitors it did worse than guessing, being about 60 m²/F too low for two of amorphous Al₂O₃, for which sapphire stood in, and from 7 too low to 9 too high for the others. The permittivities were far better than guessing, but also missed the bars that were set beforehand: the static one through a few crystals with soft modes, and the electronic one narrowly.", "cell": {"method": "Both lattices are from r²SCAN+rVV10 in VASP, and the electrode is strained to fit the film. This is the pair's smallest fit, whose faces needn't be those that would grow. The learned potential PET-MAD, with D3's dispersion, relaxed 32 placings and chose the endings and how the two lie. r²SCAN+rVV10 in our DFT code then relaxed the stack to 0.01 eV/Å, within any symmetry that it nearly had, and with the electrode's last 3 Å held where that potential left it. The DFT runs have no spin. It wasn't searched for unstable modes, and nothing tests whether the two would react.", "film": {"bulk_lattice_lengths_A": [4.776, 4.776, 7.6], "atoms": 84, "thickness_between_outer_atoms_A": 23.9, "plane_at_the_interface_before_relaxing": "2 O and 2 Te"}, "electrode": {"bulk_lattice_lengths_A": [5.308, 5.308, 5.308], "atoms": 48, "thickness_between_outer_atoms_A": 12.0, "plane_at_the_interface_before_relaxing": "4 Si", "strain_in_the_plane": "+3.9% and +1.2%"}, "shortest_distance_across": "1.65 Å, from the electrode's Si to the film's O"}, "warnings": ["Some of these results are doubtful; see the notes after them."], "definitions": "The permittivity is along the film's normal. For a film of thickness t, 1/C per area is t/(ε ε₀) plus this one interface's inverse capacitance, and a capacitor's other interface adds its own. t counts from where the film would begin if all its atoms had the density of its middle, and each Å by which that plane is moved into the film adds 11.29/ε m²/F. A negative value only means that the film acts thinner than t. The added oxide thickness is the same quantity in Å of SiO₂. The electrode's imperfect screening is included. A small part of that, the Fermi level's rise within its bands, was worked out from its levels outside the program. Here t counts from -0.21 Å above the electrode's highest atom. Our DFT code's own output counts t from the input's dielectric_boundary, midway between the two sides, and lacks that small part, so it prints another value.", "with_relaxed_ions": {"method": "r²SCAN+rVV10, on 4×4 k-points with 0.15 eV of Gaussian smearing. A charged sheet over the film draws in 3×10¹² electrons per cm², and the values come from a straight line through the potential's change in the film. The ions relax in its field, at 0 K, with the film free along its normal and in shear but clamped in its plane. Constant forces cancel those that the first relaxation left.", "program": "Our DFT code (PAW, 500 eV)", "known_error": "The permittivity was a median of 4% from measurements at room temperature, on 39 crystals, but four of the five measured above 30 came out 18 to 110% too high. The inverse capacitance failed its check, and in trials on about 40 stacks a thicker film, a tighter relaxation or an electrode's finer k-mesh moved it by up to 0.8 m²/F, but for one that then fell into another structure.", "warnings": ["Some of these results are doubtful; see the notes after them."], "errors_from_the_lines_bend_and_any_leak_alone": {"permittivity": 2.0, "inverse_capacitance_m2_per_F": 0.6}, "static_permittivity": 21.4, "inverse_interface_capacitance_m2_per_F": 1.6, "added_oxide_thickness_A": 0.5, "notes_on_the_results": {"warnings": ["The gate stack's results may be inaccurate because the permittivity varies by 10.1% near the middle of the film. Use a thicker film of one material."]}}, "with_frozen_ions": {"method": "r²SCAN+rVV10, on 4×4 k-points with 0.15 eV of Gaussian smearing. A charged sheet over the film draws in 3×10¹² electrons per cm², and the values come from a straight line through the potential's change in the film. The ions are frozen.", "program": "Our DFT code (PAW, 500 eV)", "known_error": "The permittivity was 5% too high on average, against 36 measured crystals. This inverse capacitance wasn't compared with measurements. A k-mesh twice as fine moved it by up to 0.3 m²/F on ten electrodes. VASP repeated it within 0.5 on five of the six stacks that had a value in both codes.", "errors_from_the_lines_bend_and_any_leak_alone": {"permittivity": 0.02, "inverse_capacitance_m2_per_F": 0.1}, "electronic_permittivity": 5.02, "inverse_interface_capacitance_m2_per_F": 2.5, "added_oxide_thickness_A": 0.9}, "bulk_crystal": {"method": "The dielectric response of the film's bulk crystal in r²SCAN+rVV10, along the film's normal, at 0 K and in a fixed cell", "program": "our DFT code", "known_error": "Against measurements, the electronic value was 5% too high on average (41 crystals). The static one was a median of 5% off (43), but up to 60% too high where a mode is soft, and over three times too high in rutile.", "pressure_at_this_lattice_GPa": 0.4, "static_permittivity": 21.1, "electronic_permittivity": 5.02}, "structure": {"about": "As relaxed above. The first 84 atoms are the film's.", "cell_in_the_plane_A": [[6.754, 0.0], [0.0, 7.6]], "symbols": "Te Te O O O O O O O O Te Te Te Te O O O O O O O O Te Te Te Te O O O O O O O O Te Te Te Te O O O O O O O O Te Te Te Te O O O O O O O O Te Te Te Te O O O O O O O O Te Te Te Te O O O O O O O O Te Te Si Co Si Si Co Si Si Co Si Si Co Si Si Co Si Si Co Si Si Co Si Si Co Si Si Co Si Si Co Si Si Co Si Si Co Si Si Co Si Si Co Si Si Co Si Si Co Si", "positions_A": "6.13 2.06 41.19; 2.90 0.52 41.19; 5.04 0.56 40.93; 0.87 1.07 41.67; 2.91 1.99 40.07; 2.52 6.69 40.09; 5.86 5.38 39.33; -0.14 2.47 39.40; 4.24 3.50 38.33; 1.59 4.43 38.52; 6.26 4.05 38.17; 3.04 2.10 37.95; 2.76 5.83 38.08; 6.26 7.60 37.89; 1.50 7.12 37.50; 4.18 0.60 37.86; -0.17 1.44 36.69; 5.74 6.26 36.66; 2.68 5.24 36.04; 3.51 2.41 35.92; 1.00 3.33 35.19; 5.07 4.33 34.94; 3.02 3.86 34.80; -0.19 1.95 34.68; 6.25 5.77 34.62; 3.04 0.05 34.48; 5.08 7.16 34.11; 1.00 0.52 34.34; 3.39 1.49 33.30; 2.58 6.25 33.30; 6.20 5.30 32.59; 0.26 2.47 32.63; 4.52 3.36 31.78; 1.85 4.33 31.57; -0.20 3.84 31.43; 3.34 1.98 31.25; 3.03 5.78 31.27; -0.18 0.06 31.11; 1.86 7.17 30.76; 4.53 0.54 30.95; 0.18 1.51 29.95; 6.12 6.28 29.90; 2.99 5.30 29.22; 3.81 2.48 29.24; 1.31 3.37 28.41; 5.39 4.35 28.18; 3.34 3.86 28.04; 0.13 1.99 27.88; 6.57 5.80 27.89; 3.37 0.09 27.72; 5.39 7.17 27.36; 1.30 0.54 27.59; 3.70 1.51 26.54; 2.88 6.27 26.55; 6.54 5.32 25.81; 0.60 2.48 25.87; 4.88 3.37 25.04; 2.20 4.34 24.82; 0.13 3.86 24.67; 3.70 2.02 24.43; 3.37 5.81 24.57; 0.17 0.09 24.35; 2.19 7.18 24.03; 4.87 0.55 24.17; 0.51 1.56 23.23; 6.48 6.33 23.08; 3.35 5.35 22.49; 4.20 2.56 22.49; 1.67 3.34 21.59; 5.75 4.41 21.30; 3.71 3.96 21.26; 0.51 1.93 21.12; 7.01 5.82 21.17; 3.68 7.57 20.91; 5.86 7.14 20.48; 1.67 0.42 21.08; 3.73 1.25 19.46; 3.25 6.09 19.92; 0.74 4.95 19.03; 1.00 2.07 19.12; 5.42 2.17 17.80; 3.08 3.46 18.20; 1.15 3.53 17.95; 4.99 6.33 17.76; 4.63 7.30 6.00; 0.11 7.30 6.59; 5.73 1.60 7.30; 0.13 7.30 8.88; 5.74 1.60 9.59; 4.60 7.30 10.28; 5.72 1.60 11.90; 4.58 7.31 12.58; 0.06 7.28 13.34; 4.54 7.40 14.84; -0.04 7.28 15.66; 5.72 1.70 16.21; 4.63 3.50 6.00; 0.11 3.50 6.59; 5.73 5.40 7.30; 0.13 3.50 8.88; 5.75 5.40 9.60; 4.60 3.50 10.30; 5.73 5.40 11.91; 4.60 3.50 12.60; 0.10 3.48 13.32; 4.51 3.46 14.84; 0.43 3.44 15.62; 5.87 5.18 15.86; 1.25 1.60 6.00; 3.49 1.60 6.59; 2.35 3.50 7.30; 3.51 1.60 8.88; 2.37 3.50 9.59; 1.22 1.60 10.27; 2.36 3.49 11.89; 1.20 1.57 12.57; 3.43 1.60 13.30; 1.20 1.48 14.84; 3.38 1.60 15.65; 3.79 1.96 17.97; 1.25 5.40 6.00; 3.49 5.40 6.59; 2.35 7.30 7.30; 3.51 5.40 8.88; 2.36 7.30 9.59; 1.22 5.40 10.28; 2.36 7.29 11.89; 1.22 5.40 12.59; 3.47 5.41 13.31; 1.36 5.44 14.86; 3.56 5.53 15.63; 2.26 7.34 16.25"}, "notes_on_the_results": {"warnings": ["The electrode's bonds have changed by 0.30 Å rms since it was joined, so it may no longer have the named structure.", "At the interface, 3 O and 1 Te of the film's atoms lost at least half of their bonds within it.", "At the interface, 1 Si of the electrode's atoms lost at least half of their bonds within it.", "The two sides' outermost atoms pass each other by 0.2 Å, so the interface isn't quite abrupt."]}, "run_times": ["structure search with the learned potential PET-MAD and D3 (132 atoms): 635 s on 16 vCPUs (AMD EPYC).", "r²SCAN+rVV10 relaxation of the stack in our DFT code (132 atoms): 1,226 s on 16 vCPUs (AMD EPYC).", "r²SCAN+rVV10 gating of the stack with frozen ions in our DFT code (132 atoms): 821 s on 16 vCPUs (AMD EPYC).", "r²SCAN+rVV10 gating of the stack with relaxed ions in our DFT code (132 atoms): 3,984 s on 32 vCPUs (Intel Xeon).", "r²SCAN+rVV10 dielectric response of the bulk crystal in our DFT code (12 atoms): 99 s on 16 vCPUs (AMD EPYC)."]}